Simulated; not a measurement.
{"material": "amorphous SiO₂/largely crystalline HfO₂ with an oxide layer of 75% P and 25% Zr", "family": "dipole layers between amorphous silica and largely crystalline hafnia", "design": {"dopant": "Zr", "codopant": "P", "share": 75}, "added_cations_1e14_per_cm2": {"P": 5.44, "Zr": 1.81}, "method": "Learned potentials made this structure. NEP89 quenched the two films, and PET-MAD relaxed them, and then, with every mass set to 25 u, melted the middle of the stack at 5000 K, held it at 3200 K for 4.5 ps, cooled it to 1400 K in 9 ps and then to 100 K, and relaxed it. r²SCAN at 500 eV (PAW, Γ point, dipole correction) then relaxed it for up to 12 steps, towards 0.12 eV/Å. Atoms tagged 0 stayed where the potentials put them, and those tagged 2 moved as one body. The undoped stacks' and crystalline oxides' values were calculated beforehand in the DFT code, with the same PAW files. A threshold shift is the vacuum step of a blank, which is the same stack with a layer of HfO₂, less this stack's. In trials with P alone, no chain of bonds joined the silica to the hafnia in 3 of 16 cells. The shift of such a cell is that of two separate faces with the oxide between them, and not of a bonded gate stack.", "check_against_measurements": "This method missed its check: for six elements, differences between mean shifts were 0.32 V off, where 0.25 was allowed and predicting no change gives 0.44. That supports a large change's direction, and not its size. The other quantities are unchecked. No measured shift was compared for P. No measured shift was compared for Zr.", "limits": "There is no silicon channel, gate metal or fixed charge, and the layer was put at the interface by hand. The potentials have no explicit long-range electrostatics. PET-MAD's energies favour large dipoles more than r²SCAN's do, so it probably exaggerates differences between layers. The slab's free faces can set its gap. The melt's height is fixed by an assumed volume for each oxide, which the added thickness mostly repeats.", "note": "This is one small glass. Its step scatters from glass to glass by 0.6 to 1.2 V, depending on the layer, so only the mean of many is a prediction. A state's shares are as the DFT code divides it among the atoms, and another division would give other shares.", "zero_of_the_shifts": "The blank only adds HfO₂ to HfO₂, which should shift nothing, yet its vacuum step lies 0.26 ± 0.05 V from that of the stack with no layer, for an unknown cause. So the zero of these shifts is unsure by about that much, and those from the blank were mostly more negative than the measured ones.", "threshold_shift_of_all_cells_V": {"mean": -0.471, "standard_error": 0.108, "cells": 128, "mean_from_the_stack_with_no_layer": -0.206}, "r2SCAN": {"vacuum_step_hafnia_less_silica_eV": 1.852, "slab_gap_eV": 2.096, "highest_filled_state_shares": {"O": 0.96, "Si": 0.0, "Hf": 0.04, "P": 0.0, "Zr": 0.0}, "lowest_empty_state_shares": {"O": 0.69, "Si": 0.31, "Hf": 0.0, "P": 0.0, "Zr": 0.0}, "threshold_shift_V": -3.204, "largest_force_left_eV_per_angstrom": 0.098, "dopants": {"P": {"effective_coordination_number": 3.92, "oxygen_bond_angstrom": 1.539, "share_of_its_oxygens_on_Si": 0.13, "share_of_its_oxygens_on_Hf": 0.65}, "Zr": {"effective_coordination_number": 4.27, "oxygen_bond_angstrom": 2.002, "share_of_its_oxygens_on_Si": 0.33, "share_of_its_oxygens_on_Hf": 0.33}}, "Si_O_Si_bridges": 44, "oxygens_on_one_Si": 7, "O_O_bonds": 0}, "structure_from_the_learned_potentials": {"cell_angstrom": [10.5, 10.5, 30.0], "elements": "O O O O Si O O Si O Si O Si O O O O O Si Si O O Si Si Si O Si O O O Si O O O Si Si O O O Si O Si O O Si O Si O O Si O O O O O Si O O O O O O Si O Si Si O O O Si O O Si O O Hf O O O O O Hf O Hf Hf O O O Hf Hf O Hf Hf O O Hf Hf O O O O O O O O O Hf O O Hf Hf O O O O O O O Hf O O O Hf Hf Hf O Hf Hf O O O Hf O O O Hf O O O Hf O Hf O Hf O O O O O O O O O O O P P O P Zr P O O O O P O O Zr O O P", "tags": "111010101100111010101010011111110101000001110000000000011001110011110001112212122212112122222111111122121221212212112121112111222212211221112122111111111111111111111111111", "positions_angstrom": [[3.087, 5.178, 11.71], [7.676, 8.194, 9.794], [1.079, 4.184, 13.107], [5.884, 2.443, 5.57], [2.281, 0.306, 12.832], [0.564, 1.267, 5.485], [8.694, 0.518, 14.275], [8.22, 1.629, 8.37], [9.088, 6.103, 9.292], [4.043, 5.476, 10.461], [4.979, 0.571, 7.335], [3.121, 4.092, 7.753], [5.459, 0.787, 9.976], [0.634, 1.439, 9.841], [1.83, 6.839, 13.31], [8.508, 2.124, 5.33], [9.121, 10.043, 10.921], [9.2, 8.319, 5.947], [1.77, 9.333, 8.566], [8.0, 7.351, 5.341], [4.551, 2.627, 11.875], [5.835, 0.018, 8.588], [8.294, 8.634, 11.256], [1.862, 1.843, 8.847], [3.276, 1.653, 5.701], [4.364, 8.033, 8.995], [8.578, 2.174, 9.842], [3.314, 4.927, 9.112], [0.683, 5.805, 11.074], [1.666, 5.597, 12.364], [8.986, 4.492, 11.281], [0.603, 9.433, 9.586], [7.012, 6.582, 7.618], [9.588, 5.932, 10.831], [3.934, 6.487, 6.24], [3.207, 9.19, 9.182], [9.583, 1.3, 7.567], [5.411, 6.386, 5.546], [4.66, 1.943, 6.52], [0.157, 7.94, 5.298], [6.974, 6.236, 6.017], [0.917, 10.492, 12.018], [5.875, 4.562, 13.448], [8.492, 2.962, 11.268], [1.915, 0.639, 7.756], [9.534, 1.0, 5.963], [1.792, 3.168, 7.885], [2.84, 7.321, 5.381], [8.152, 7.243, 8.578], [7.395, 0.229, 8.182], [2.162, 9.77, 5.495], [4.149, 7.168, 7.681], [7.429, 4.682, 5.699], [3.195, 5.057, 6.465], [1.643, 8.293, 5.878], [6.98, 2.877, 11.703], [4.323, 7.075, 10.264], [9.048, 9.944, 5.696], [7.467, 2.858, 7.612], [9.165, 7.286, 11.647], [5.458, 4.795, 10.796], [4.242, 1.407, 10.88], [4.41, 3.12, 7.609], [1.981, 0.748, 6.11], [5.708, 3.783, 12.074], [3.171, 1.898, 9.736], [5.632, 8.944, 8.707], [2.128, 1.905, 13.276], [7.337, 3.072, 6.004], [9.196, 7.953, 7.55], [1.437, 8.235, 7.475], [0.113, 0.076, 10.659], [3.7, 7.75, 15.739], [9.759, 6.38, 19.998], [2.226, 0.511, 24.274], [0.474, 6.91, 24.698], [0.536, 6.64, 15.635], [2.23, 9.758, 22.69], [5.358, 0.611, 18.691], [5.727, 9.765, 22.686], [9.226, 0.512, 24.272], [5.727, 7.238, 22.887], [9.152, 4.52, 20.536], [5.726, 0.515, 24.271], [4.889, 4.758, 16.108], [2.169, 6.755, 19.792], [5.726, 1.988, 22.881], [5.812, 4.238, 20.498], [7.478, 8.352, 23.17], [7.477, 4.47, 24.643], [5.726, 5.764, 24.275], [0.478, 3.097, 23.172], [3.978, 4.469, 24.647], [0.501, 8.748, 20.969], [5.409, 7.963, 16.791], [9.062, 9.778, 20.687], [9.501, 6.793, 17.533], [6.753, 6.509, 17.253], [7.33, 8.968, 12.479], [10.231, 0.828, 20.271], [0.477, 4.467, 24.643], [9.227, 7.233, 22.877], [3.95, 0.032, 20.728], [7.48, 6.912, 24.697], [7.414, 8.509, 21.027], [7.478, 3.102, 23.169], [2.227, 7.23, 22.884], [5.765, 3.112, 18.813], [3.976, 8.35, 23.174], [9.054, 1.556, 18.745], [7.477, 9.72, 24.645], [0.475, 9.717, 24.641], [7.258, 5.64, 20.018], [2.227, 1.98, 22.882], [7.522, 3.318, 21.099], [7.598, 0.505, 20.057], [3.975, 6.91, 24.702], [3.579, 3.432, 16.708], [9.228, 1.984, 22.882], [9.214, 8.8, 18.949], [4.083, 3.272, 21.101], [2.351, 3.806, 20.232], [3.976, 3.101, 23.172], [7.766, 7.21, 18.884], [8.676, 5.617, 15.441], [2.043, 0.164, 20.601], [2.226, 5.761, 24.276], [5.726, 4.516, 22.688], [3.976, 1.66, 24.698], [3.978, 9.719, 24.647], [6.578, 5.337, 15.202], [7.476, 1.662, 24.696], [9.224, 9.761, 22.687], [6.288, 8.596, 18.688], [5.795, 9.846, 20.262], [9.228, 4.51, 22.686], [0.477, 1.659, 24.701], [0.472, 3.733, 21.045], [0.439, 7.725, 19.205], [9.298, 3.447, 18.895], [9.226, 5.763, 24.269], [10.373, 0.701, 17.493], [0.478, 8.347, 23.169], [2.229, 4.509, 22.691], [4.181, 8.028, 20.801], [1.125, 9.276, 16.466], [6.259, 9.562, 15.903], [2.716, 4.088, 18.295], [7.377, 1.648, 17.554], [1.577, 9.772, 18.769], [0.011, 2.342, 14.537], [5.019, 2.045, 16.725], [4.002, 7.492, 18.328], [9.332, 2.103, 12.393], [1.279, 0.031, 17.36], [1.346, 2.988, 14.052], [2.418, 9.774, 13.992], [9.559, 6.746, 15.98], [2.011, 8.057, 14.982], [3.713, 7.016, 19.734], [2.108, 1.938, 19.897], [8.063, 3.012, 14.455], [2.316, 1.031, 16.977], [2.159, 3.453, 15.222], [5.91, 1.809, 17.956], [6.374, 7.237, 14.799], [9.035, 8.099, 15.385], [7.502, 9.066, 14.53], [4.329, 5.637, 20.047], [3.523, 0.277, 11.778], [8.987, 1.972, 13.971]]}, "structure_after_r2SCAN": {"cell_angstrom": [10.5, 10.5, 30.0], "elements": "O O O O Si O O Si O Si O Si O O O O O Si Si O O Si Si Si O Si O O O Si O O O Si Si O O O Si O Si O O Si O Si O O Si O O O O O Si O O O O O O Si O Si Si O O O Si O O Si O O Hf O O O O O Hf O Hf Hf O O O Hf Hf O Hf Hf O O Hf Hf O O O O O O O O O Hf O O Hf Hf O O O O O O O Hf O O O Hf Hf Hf O Hf Hf O O O Hf O O O Hf O O O Hf O Hf O Hf O O O O O O O O O O O P P O P Zr P O O O O P O O Zr O O P", "tags": "111010101100111010101010011111110101000001110000000000011001110011110001112212122212112122222111111122121221212212112121112111222212211221112122111111111111111111111111111", "positions_angstrom": [[3.102, 5.093, 11.647], [7.664, 8.182, 9.776], [1.119, 4.087, 13.032], [5.884, 2.443, 5.57], [2.291, 0.178, 12.762], [0.564, 1.267, 5.485], [8.774, 0.484, 14.21], [8.22, 1.629, 8.37], [9.072, 6.07, 9.245], [4.068, 5.438, 10.429], [4.979, 0.571, 7.335], [3.121, 4.092, 7.753], [5.462, 0.784, 9.96], [0.672, 1.406, 9.867], [1.762, 6.809, 13.064], [8.508, 2.124, 5.33], [9.092, 10.038, 10.882], [9.2, 8.319, 5.947], [1.767, 9.308, 8.586], [8.0, 7.351, 5.341], [4.52, 2.578, 11.864], [5.835, 0.018, 8.588], [8.314, 8.605, 11.228], [1.862, 1.843, 8.847], [3.276, 1.653, 5.701], [4.376, 8.014, 9.009], [8.651, 2.182, 9.808], [3.3, 4.962, 9.076], [0.65, 5.606, 10.956], [1.65, 5.48, 12.251], [8.845, 4.507, 11.27], [0.563, 9.423, 9.546], [7.012, 6.582, 7.618], [9.568, 5.878, 10.786], [3.934, 6.487, 6.24], [3.196, 9.147, 9.198], [9.583, 1.3, 7.567], [5.411, 6.386, 5.546], [4.66, 1.943, 6.52], [0.157, 7.94, 5.298], [6.974, 6.236, 6.017], [0.898, 10.322, 12.005], [5.974, 4.512, 13.289], [8.471, 2.94, 11.248], [1.915, 0.639, 7.756], [9.534, 1.0, 5.963], [1.792, 3.168, 7.885], [2.84, 7.321, 5.381], [8.152, 7.243, 8.578], [7.395, 0.229, 8.182], [2.162, 9.77, 5.495], [4.149, 7.168, 7.681], [7.429, 4.682, 5.699], [3.195, 5.057, 6.465], [1.643, 8.293, 5.878], [6.944, 2.732, 11.58], [4.38, 7.037, 10.26], [9.048, 9.944, 5.696], [7.467, 2.858, 7.612], [9.237, 7.275, 11.562], [5.458, 4.68, 10.668], [4.224, 1.387, 10.843], [4.41, 3.12, 7.609], [1.981, 0.748, 6.11], [5.721, 3.701, 11.977], [3.203, 1.926, 9.673], [5.62, 8.946, 8.689], [2.039, 1.763, 13.188], [7.337, 3.072, 6.004], [9.196, 7.953, 7.55], [1.437, 8.235, 7.475], [0.099, 0.04, 10.662], [3.912, 7.397, 15.466], [9.99, 6.016, 19.76], [2.523, 0.053, 23.982], [0.771, 6.452, 24.406], [0.815, 6.418, 15.504], [2.527, 9.3, 22.397], [5.648, 0.156, 18.39], [6.024, 9.307, 22.394], [9.522, 0.054, 23.98], [6.024, 6.78, 22.595], [9.425, 4.124, 20.273], [6.023, 0.057, 23.978], [5.161, 4.247, 15.912], [2.372, 6.249, 19.557], [6.023, 1.53, 22.588], [6.096, 3.768, 20.218], [7.775, 7.894, 22.878], [7.774, 4.012, 24.351], [6.023, 5.307, 23.982], [0.775, 2.64, 22.88], [4.275, 4.011, 24.354], [0.793, 8.353, 20.655], [5.593, 7.472, 16.633], [9.352, 9.399, 20.407], [9.711, 6.397, 17.318], [6.984, 6.032, 17.044], [7.324, 8.872, 12.425], [10.478, 0.469, 20.0], [0.774, 4.01, 24.351], [9.524, 6.775, 22.585], [4.258, -0.361, 20.472], [7.777, 6.454, 24.404], [7.728, 8.057, 20.705], [7.774, 2.644, 22.877], [2.524, 6.773, 22.591], [6.01, 2.662, 18.503], [4.272, 7.892, 22.881], [9.303, 1.226, 18.516], [7.774, 9.262, 24.352], [0.772, 9.259, 24.348], [7.514, 5.208, 19.78], [2.524, 1.523, 22.59], [7.82, 2.857, 20.786], [7.848, 0.099, 19.818], [4.272, 6.452, 24.41], [3.789, 2.919, 16.508], [9.525, 1.526, 22.59], [9.494, 8.427, 18.662], [4.386, 2.814, 20.821], [2.652, 3.434, 20.0], [4.273, 2.643, 22.879], [8.017, 6.811, 18.705], [9.001, 5.338, 15.147], [2.36, -0.208, 20.365], [2.523, 5.303, 23.983], [6.023, 4.058, 22.396], [4.273, 1.203, 24.406], [4.275, 9.261, 24.355], [6.868, 4.882, 15.109], [7.772, 1.204, 24.403], [9.521, 9.303, 22.394], [6.486, 8.122, 18.459], [6.082, 9.447, 19.996], [9.524, 4.052, 22.393], [0.774, 1.201, 24.409], [0.752, 3.361, 20.743], [0.68, 7.304, 18.948], [9.54, 3.113, 18.591], [9.523, 5.306, 23.977], [10.696, 0.507, 17.258], [0.774, 7.889, 22.877], [2.526, 4.052, 22.398], [4.366, 7.58, 20.542], [1.402, 9.128, 16.189], [6.392, 9.157, 15.844], [3.013, 3.693, 18.054], [7.66, 1.224, 17.272], [1.921, 9.525, 18.474], [-0.003, 2.379, 14.52], [5.308, 1.574, 16.406], [4.18, 6.984, 18.088], [9.344, 2.129, 12.368], [1.587, -0.165, 17.136], [1.373, 2.901, 13.997], [2.629, 9.616, 13.839], [9.813, 6.46, 15.778], [2.219, 7.854, 14.805], [3.91, 6.535, 19.515], [2.395, 1.56, 19.662], [8.025, 2.955, 14.412], [2.62, 0.853, 16.724], [2.272, 3.305, 15.112], [6.18, 1.36, 17.648], [6.645, 6.868, 14.675], [9.274, 7.829, 15.238], [7.589, 8.655, 14.477], [4.55, 5.174, 19.843], [3.465, 0.225, 11.632], [9.006, 1.928, 13.948]]}, "run_times": ["melt and quench of 2 cells with the learned potential PET-MAD, 64 runs (171 atoms): 2,041 to 5,690 s each on 4 vCPUs (AMD EPYC, Intel Xeon).", "r²SCAN relaxation, 128 runs (171 atoms): 149 to 889 s each on 16 vCPUs (AMD EPYC, Intel Xeon).", "HSE06 single point, 4 runs (171 atoms): 454 to 640 s each on 16 vCPUs (AMD EPYC, Intel Xeon)."]}